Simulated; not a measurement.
{"formula": "C5H5CdCl3N4", "space_group": "P2_1/c", "property": "Bader charges", "method": {"name": "r²SCAN+rVV10, with Bader's analysis of the density", "program": "our DFT code", "known_error": "In our tests on over 100 crystals, our DFT code's and VASP's mean charges of an element differed by 0.01 e in the median, and by about 0.3 e at most, in perchlorates, where our DFT code's match a calculation with all the electrons."}, "notes": ["Sites are numbered by element in the order of the structure's list, and are given only where an element's atoms differ by 0.05 e or more.", "A Bader charge is not an oxidation state: in a salt it's usually smaller, and in an alloy it also counts how the atoms share the space.", "Our own script averages the atoms' charges, and gives any maximum of the density on a bond between two like atoms of a non-metal or metalloid to those atoms.", "The remaining notes are on the crystal's structure and ground state.", "The gap in r²SCAN+rVV10 is typically 20 to 30% too narrow, by our tests."], "values": {"mean_charges_e": {"Cd": 1.2, "C": 0.77, "N": -1.06, "H": 0.24, "Cl": -0.67}, "charges_of_unlike_sites_e": {"C1": 0.06, "C2": 0.59, "C3": 0.43, "C4": 1.65, "C5": 1.12, "N1": -1.26, "N2": -0.95, "N3": -0.69, "N4": -1.35, "H1": 0.15, "H2": 0.13, "H3": 0.19, "H4": 0.21, "H5": 0.53}, "mean_basin_volumes_Å3": {"Cd": 15.8, "C": 8.8, "N": 14.6, "H": 4.8, "Cl": 30.9}}, "structure": {"cell": {"a": 11.683, "b": 12.344, "c": 6.648, "beta": 96.81}, "sites": [["Cd", "4e", 0.1751, 0.2456, 0.4495], ["C", "4e", 0.139, 0.6053, 0.8102], ["C", "4e", 0.1926, 0.6487, 0.9928], ["C", "4e", 0.2045, 0.5798, 0.6594], ["C", "4e", 0.365, 0.638, 0.8832], ["C", "4e", 0.4972, 0.6054, 0.6858], ["N", "4e", 0.3057, 0.6657, 0.0316], ["N", "4e", 0.3189, 0.5985, 0.6992], ["N", "4e", 0.4012, 0.5789, 0.5747], ["N", "4e", 0.4796, 0.6412, 0.8729], ["H", "4e", 0.047, 0.5915, 0.7886], ["H", "4e", 0.1407, 0.67, 0.1118], ["H", "4e", 0.1739, 0.5457, 0.5129], ["H", "4e", 0.4184, 0.098, 0.8635], ["H", "4e", 0.4586, 0.1635, 0.5112], ["Cl", "4e", 0.0303, 0.1609, 0.1631], ["Cl", "4e", 0.1879, 0.0873, 0.7091], ["Cl", "4e", 0.3372, 0.1665, 0.2425]], "relaxed_in": "r²SCAN+rVV10", "starting_structure": "a measured one from the Crystallography Open Database"}, "ground_state": {"method": "r²SCAN+rVV10", "program": "our DFT code", "energy_above_hull_meV_per_atom": 219, "magnetic_order": "none"}, "run_times": {"this_property": ["Our DFT code, r²SCAN+rVV10 single point with Bader charges (72 atoms, 54 k-points): 51 s on 16 vCPUs (AMD EPYC)."]}}